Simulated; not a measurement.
{"interface": "Cu(111) under a silica sheet that faces it with 4 Si–H groups", "series": ["Cu(111) under sheets of methylated silica", "Metals under a silica sheet that faces them with 4 Si–H groups"], "model": "One (111) layer of cristobalite, Si8O12 in a cell, with four methyl groups on its far side, stands for a low-k film. It takes the lattice of a slab of four metal layers, of which two are held. A real film is amorphous, porous and thicker, and a deposited metal can react with it.", "method": "Plane-wave PAW calculations in the DFT code, at 0 K and with no zero-point energy, in a cell 30 Å high with a dipole correction, and a smooth cutoff centred on 570 eV. The structures were relaxed in r²SCAN+rVV10, with 3×3 k-points and 0.25 eV of Gaussian smearing. The values are single points on those, at that lattice. The functionals have 4×4 or 5×5 k-points and 0.2 eV of Gaussian smearing, extrapolated to none, and a search for lower electronic states. The RPA is on PBEsol's orbitals, without spin, on 3×3 k-points with 0.1 eV of Fermi–Dirac smearing and a screening cutoff of 200 eV.", "search": "The learned potential PET-MAD and D3 relaxed 96 random starts of the sheet on the metal, and 48 of the free one. r²SCAN+rVV10 then relaxed 5 and 4 of the low forms in which the sheet stayed whole, and the lowest of each counts. No reaction of the groups was searched for.", "known_errors": "With 2×2 k-points, or a screening cutoff of 150 eV, the RPA's values moved by up to 0.014 J/m² (4%) in three cases on Ru, and by up to 0.026 (14%) in two on Cu. Finer runs than ours didn't finish. With a methylated sheet raised by 4.5 Å, on Ru and on Cu, it gave within 0.003 J/m² of zero. In five cases another random search moved r²SCAN+rVV10's value by under 1% in four, and by 0.04 J/m² (14%) in one. One sheet lacks the dispersion of a thicker film's deeper layers, so its works are probably low.", "lab_check": "This sort has had no lab check, as a brief search found no measured work of adhesion on a low-k film. The nearest value that we have, compared after ours were known, is 0.8 J/m² for solid Cu on SiO2 at 500 °C (Furuya 1995, doi:10.1063/1.360604, from its abstract). For Cu under the hydroxylated sheet the RPA is 82% below that, and r²SCAN+rVV10 63%, though that silica's surface groups are unknown to us.", "doubts": ["Some of these results are doubtful; see the notes after them."], "result": {"quantity": "the work of adhesion, in J/m²", "about": "It's against the bare metal and the free sheet, each relaxed on that lattice. In each method the sheet was also raised rigidly by 0.2 and 0.5 Å, and the work is the largest on a parabola through those three points, within that range, so a rise of 0 means there or closer.", "values": {"r²SCAN+rVV10": 0.255, "r²SCAN": 0.071, "rev-vdW-DF2": 0.171, "RPBE+D4": 0.348, "RPA": 0.092}, "rise_of_the_sheet_A": {"r²SCAN+rVV10": 0.0, "r²SCAN": 0.06, "rev-vdW-DF2": 0.07, "RPBE+D4": 0.0, "RPA": 0.4}}, "r²SCAN+rVV10": {"area_A2": 87.8, "shortest_distance_to_the_metal_A": {"H": 1.94, "O": 3.76, "Si": 3.37}, "work_function_eV": {"bare": 4.91, "covered, which includes the sheet's own dipole": 3.07}, "free_sheets_vacuum_level_on_its_far_side_less_its_near_sides_eV": -0.74, "bader_charge_of_the_sheet_e": -0.05}, "structure": {"about": "Relaxed in r²SCAN+rVV10, in Å.", "cell": [[10.07, 0.0, 0.0], [-5.035, 8.721, 0.0], [0.0, 0.0, 30.0]], "atoms": ["Cu -0.000 -0.000 7.500", "Cu 1.259 -0.727 9.556", "Cu 2.518 -1.447 11.591", "Cu 3.778 -2.181 13.604", "Cu -1.259 2.180 7.500", "Cu -0.000 1.453 9.556", "Cu 1.265 0.723 11.591", "Cu 2.518 -0.000 13.662", "Cu -2.518 4.360 7.500", "Cu -1.259 3.634 9.556", "Cu 0.001 2.913 11.591", "Cu 1.260 2.180 13.604", "Cu -3.776 6.541 7.500", "Cu -2.518 5.814 9.556", "Cu -1.253 5.084 11.591", "Cu 0.001 4.360 13.662", "Cu 2.517 -0.000 7.500", "Cu 3.776 -0.727 9.556", "Cu 5.034 -1.454 11.581", "Cu 6.292 -2.178 13.602", "Cu 1.259 2.180 7.500", "Cu 2.517 1.453 9.556", "Cu 3.771 0.723 11.591", "Cu 5.036 -0.002 13.602", "Cu -0.000 4.360 7.500", "Cu 1.259 3.634 9.556", "Cu 2.517 2.907 11.581", "Cu 3.774 2.182 13.602", "Cu -1.259 6.541 7.500", "Cu -0.000 5.814 9.556", "Cu 1.253 5.084 11.591", "Cu 2.519 4.359 13.602", "Cu 5.035 -0.000 7.500", "Cu 6.294 -0.727 9.556", "Cu 7.553 -1.447 11.591", "Cu 8.813 -2.181 13.604", "Cu 3.776 2.180 7.500", "Cu 5.035 1.453 9.556", "Cu 6.300 0.723 11.591", "Cu 7.553 -0.000 13.662", "Cu 2.517 4.360 7.500", "Cu 3.776 3.634 9.556", "Cu 5.036 2.913 11.591", "Cu 6.295 2.180 13.604", "Cu 1.259 6.541 7.500", "Cu 2.517 5.814 9.556", "Cu 3.782 5.084 11.591", "Cu 5.036 4.360 13.662", "Cu 7.552 -0.000 7.500", "Cu 8.811 -0.727 9.556", "Cu 10.069 -1.454 11.581", "Cu 11.327 -2.178 13.602", "Cu 6.294 2.180 7.500", "Cu 7.552 1.453 9.556", "Cu 8.806 0.723 11.591", "Cu 10.071 -0.002 13.602", "Cu 5.035 4.360 7.500", "Cu 6.294 3.634 9.556", "Cu 7.552 2.907 11.581", "Cu 8.809 2.182 13.602", "Cu 3.776 6.541 7.500", "Cu 5.035 5.814 9.556", "Cu 6.288 5.084 11.591", "Cu 7.554 4.359 13.602", "Si -0.199 4.402 17.029", "Si -0.188 1.520 18.089", "O -0.715 2.965 17.567", "O -1.407 5.463 17.202", "O 1.109 4.825 17.892", "H 0.179 4.325 15.595", "C 0.271 1.586 19.873", "H 0.646 0.619 20.215", "H 1.057 2.329 20.030", "H -0.584 1.856 20.496", "Si 2.318 0.042 17.029", "Si 2.330 -2.841 18.089", "O 1.803 -1.395 17.567", "O 1.111 1.103 17.202", "O 3.627 0.465 17.892", "H 2.697 -0.035 15.595", "C 2.788 -2.774 19.873", "H 1.934 -2.504 20.496", "H 3.163 -3.742 20.215", "H 3.574 -2.032 20.030", "Si -5.234 4.402 17.029", "Si -5.223 1.520 18.089", "O -5.750 2.965 17.567", "O -6.442 5.463 17.202", "O -3.926 4.825 17.892", "H -4.856 4.325 15.595", "C -4.764 1.586 19.873", "H -4.389 0.619 20.215", "H -3.978 2.329 20.030", "H -5.619 1.856 20.496", "Si -2.717 0.042 17.029", "Si -2.705 -2.841 18.089", "O -3.232 -1.395 17.567", "O -3.924 1.103 17.202", "O -1.408 0.465 17.892", "H -2.338 -0.035 15.595", "C -2.247 -2.774 19.873", "H -1.461 -2.032 20.030", "H -3.101 -2.504 20.496", "H -1.872 -3.742 20.215"]}, "notes_on_the_results": {"doubts": ["In RPA the DFT code warned of large_rpa_mesh_correction."]}, "run_times": ["r²SCAN+rVV10 relaxation of a bulk crystal, in the DFT code (4 atoms): 12 s on 8 vCPUs (AMD EPYC).", "r²SCAN+rVV10 relaxation, in the DFT code, 7 runs (40 to 104 atoms): 9 to 26 s each on one H200.", "relaxations with the learned potential PET-MAD and D3, and not DFT, 2 runs (40 to 104 atoms): 74 to 766 s each on 16 vCPUs (AMD EPYC, Intel Xeon).", "r²SCAN+rVV10 relaxation, in the DFT code, 3 runs (40 atoms): 43 to 95 s each on 16 vCPUs (AMD EPYC).", "r²SCAN+rVV10 single point, in the DFT code, 4 runs (40 to 104 atoms): 11 to 41 s each on one H200.", "r²SCAN+rVV10 single point, in the DFT code, 2 runs (104 atoms): 11 to 42 s each on one H100.", "r²SCAN single point, in the DFT code, 4 runs (64 to 104 atoms): 28 to 37 s each on one H200.", "r²SCAN single point, in the DFT code (40 atoms): 11 s on one H100.", "rev-vdW-DF2 single point, in the DFT code (104 atoms): 29 s on one H100.", "rev-vdW-DF2 single point, in the DFT code, 4 runs (40 to 104 atoms): 13 to 25 s each on one H200.", "RPBE+D4 single point, in the DFT code, 3 runs (40 to 104 atoms): 10 to 24 s each on one H200.", "RPBE+D4 single point, in the DFT code, 2 runs (104 atoms): 22 to 27 s each on one H100.", "RPA@PBEsol single point, in the DFT code, 5 runs (40 to 104 atoms): 82 to 328 s each on one H200."]}